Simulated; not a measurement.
{"formula": "TlUH2Cl8", "space_group": "P-1", "property": "band gap", "method": {"name": "HSE06, without phonons or spin–orbit coupling", "program": "dft", "known_error": "We have no test on such magnets, and in our tests on four magnetic dioxides of actinides HSE06 missed the measured gap by 0.3 eV on average."}, "notes": ["The least direct gap is taken within one spin.", "Spin–orbit coupling, which is left out, splits a partly filled f shell, and may change this gap markedly.", "Coordinates of k are in the reciprocal axes of the conventional cell.", "The remaining notes are on the crystal's structure and ground state.", "A partly filled 5f shell has several states in r²SCAN, and a calculation can end in one that is up to 0.1 eV per atom above the lowest, with another gap and another ranking of the magnetic orders. In our tests against measurement, r²SCAN bound uranium's fluorides and chlorides too strongly, by 0.06 to 0.24 eV per atom, and most at its highest valences.", "The ground state's moments on uranium are the spins alone, without the orbital moments that spin–orbit coupling brings. The real moments on uranium, and their order, may be quite different, or they may vanish.", "r²SCAN puts the filled 5f levels of uranium too high and the empty ones too low, so the real gap may be much wider than r²SCAN's, as it was by 1.5 to 2 eV in our tests of three dioxides.", "r²SCAN+rVV10 can choose the wrong magnetic order, or give one to a crystal that really has none."], "caution": "The crystal's structure or ground state is in some doubt; see the notes after the results.", "values": {"band_gap_eV": 3.43, "gap_type": "between opposite spins", "valence_top_at": "zone-boundary point k = (0, 0.5, 0.5)", "conduction_bottom_at": "zone-boundary point k = (0, 0.5, 0)", "least_direct_gap_eV": 3.45, "least_direct_gap_at": "zone-boundary point k = (0, 0.5, 0.5)", "band_gap_with_spin_orbit_eV": null}, "structure": {"cell": {"a": 6.35, "b": 6.306, "c": 8.893, "alpha": 82.92, "beta": 72.71, "gamma": 78.17}, "sites": [["Tl", "1a", 0, 0, 0], ["U", "1b", 0, 0, 0.5], ["H", "2i", 0.2958, 0.5516, 0.7358], ["Cl", "2i", 0.2452, 0.1049, 0.6464], ["Cl", "2i", 0.2422, 0.6302, 0.4745], ["Cl", "2i", 0.2433, 0.129, 0.2353], ["Cl", "2i", 0.2971, 0.5131, 0.8822]], "relaxed_in": "r²SCAN+rVV10", "starting_structure": "a calculated one from the Alexandria database"}, "ground_state": {"method": "r²SCAN+rVV10", "program": "dft", "energy_above_hull_meV_per_atom": 13, "band_gap_eV": 1.69, "band_gap_with_spin_orbit_eV": 1.42, "magnetic_order": "ferromagnetic", "kind_of_order_is_decided_in_this_method": false}, "notes_on_the_results": {"notes": ["The valence top is in the minority spin, and the conduction bottom in the other.", "HSE06 with spin–orbit coupling isn't set up here for magnets. The change that the coupling makes in r²SCAN+rVV10 would leave a gap of 3.15 eV, but what it does to this partly filled shell there needn't hold in HSE06.", "The remaining notes are on the crystal's structure and ground state.", "The magnetic order is undecided, since the lowest states are too close to rank with confidence."]}, "run_times": {"this_property": ["HSE06 single point with band energies, 2 runs (12 atoms, 24 k-points, bands at 4 k-points, spin-polarised): 2.9 to 7.2 min each on 16 vCPUs.", "PBEsol+U single point, 2 runs (12 atoms, 12 k-points, spin-polarised): 13 to 26 s each on 4 vCPUs (Intel Xeon).", "PBEsol+U search for the lowest filling of the orbitals (12 atoms, 12 k-points, spin-polarised, light settings): 1.8 min on 4 vCPUs (Intel Xeon).", "Together these used 2.8 vCPU-hours."]}}